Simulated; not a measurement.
{"formula": "Mn2Ir", "space_group": "Cmcm", "property": "relaxed structure and formation energy", "method": {"name": "r²SCAN", "program": "dft", "known_error": "On magnetic metals in our tests, it missed measured formation enthalpies by 0.08 eV per atom and volumes by 2% on average. Its competing phases and elements may have used any of our builds. Put on one zero, their energies agreed within 0.13 meV per atom in nine of ten, but about one magnetic run in fifty ended in another state."}, "notes": ["A learned potential took the relaxation's first steps, and DFT finished it. No distortion of lower symmetry was looked for, except any that an order of spins or orbitals brings, so the crystal may be unstable against one.", "In our tests the cohesive energies of 22 transition metals missed by 0.4 eV per atom on average, and a compound carries its elements' errors in proportion.", "The states at the Fermi level are averaged over about 0.1 eV.", "A label such as Mn1 counts that element's sites, in the structure's order.", "The formation energy is relative to antiferromagnetic δ-Mn (lower in r²SCAN than its usual form) and fcc Ir.", "r²SCAN can give a metal moments that are too large, or that the real one lacks, and can choose the wrong order.", "r²SCAN's large moments on Mn made several metals' volumes over 5% too large in our tests."], "values": {"formation_energy_eV_per_atom": -0.408, "energy_above_hull_meV_per_atom": 12, "cohesive_energy_eV_per_atom": 4.94, "band_gap_eV": 0.0, "states_at_fermi_level_per_eV_per_atom": 0.45, "unenhanced_sommerfeld_coefficient_mJ_per_K2_per_mol_of_atoms": 1.05, "density_g_per_cm3": 12.1, "volume_Å3_per_atom": 13.82, "magnetic_order": "antiferromagnetic", "kind_of_order_is_decided_in_this_method": true, "net_moment_μB_per_formula_unit": 0.0, "formation_energy_with_spin_orbit_eV_per_atom": -0.404, "band_gap_with_spin_orbit_eV": 0.0, "states_at_fermi_level_with_spin_orbit_per_eV_per_atom": 0.48, "dimensions_of_bonding": 3, "is_polar": false, "nearest_neighbours_Å": {"Mn–Mn": 2.63, "Mn–Ir": 2.65}, "neighbours": {"Mn1": "6 Mn (2 at 2.63, 2 at 2.73 and 2 at 2.77 Å) and 6 Ir at 2.67 Å [cuboctahedron]", "Mn2": "4 Ir (2 at 2.65 and 2 at 2.72 Å) and 8 Mn (4 at 2.67, 2 at 2.73 and 2 at 2.77 Å) [cuboctahedron]", "Ir": "10 Mn (2 at 2.65, 6 at 2.67 and 2 at 2.72 Å) and 2 Ir at 2.75 Å [cuboctahedron]"}, "lowest_mixture_of_other_formulas": [{"formula": "Mn3Ir", "space_group": "Pm-3m", "share_of_atoms": 0.667, "formation_energy_eV_per_atom": -0.363, "structure_is_by_analogy": true}, {"formula": "MnIr", "space_group": "P4/mmm", "share_of_atoms": 0.333, "formation_energy_eV_per_atom": -0.471, "structure_is_by_analogy": true}], "energy_above_that_mixture_meV_per_atom": -9}, "structure": {"cell": {"a": 3.748, "b": 11.653, "c": 3.797}, "sites": [["Mn", "4c", 0, 0.0782, 0.25], ["Mn", "4c", 0, 0.7531, 0.25], ["Ir", "4c", 0, 0.4144, 0.25]], "relaxed_in": "r²SCAN", "before_relaxation": {"source": "a calculated one from the Alexandria database", "space_group": "Cmcm", "cell": {"a": 3.666, "b": 11.31, "c": 3.788}, "sites": [["Mn", "4c", 0, 0.0888, 0.25], ["Mn", "4c", 0, 0.7492, 0.25], ["Ir", "4c", 0, 0.4103, 0.25]]}}, "notes_on_the_results": {"notes": ["The values with spin–orbit coupling rest on a further run, with no atom moved and the spins started along c. All the others leave it out. The coupling's change in the states at the Fermi level is only rough, above all near a band's edge, since its tetrahedra aren't corrected for the bands' curvature.", "The hull is built from a list of measured and predicted phases of these elements, in the same method. Most of those were relaxed by a learned potential and then loosely by DFT, which in a few left the potential's cell as it was. Where a further search of such a phase's structure and magnetic order ended lower and lowers the hull, that result counts.", "The crystal lies 12 meV per atom above another structure of this formula, one from our own calculations in space group Cmmm. That structure has a formation energy of −0.420 eV per atom and 13.8 Å³ per atom, and is listed with 6 atoms in its primitive cell. On its own mesh of k-points, that structure's gap is zero in r²SCAN."]}, "run_times": {"relaxation_and_ground_state": ["The learned potential PET-OMat, first guess at the structure, which DFT may not use (6 atoms): 6 s on 4 vCPUs (Intel Xeon).", "r²SCAN single point, 42 runs (spin-polarised): from 6 s (6 atoms, 384 k-points, light settings) to 3.6 min (12 atoms, 540 k-points) on 4 vCPUs, summing to 18 min.", "r²SCAN single point, 3 runs (12 atoms, spin-polarised, light settings): from 6 s (180 k-points) to 16 s (192 k-points) on 16 vCPUs (Intel Xeon), summing to 32 s.", "r²SCAN relaxation, 13 runs (spin-polarised): from 19 s (6 atoms, 480 k-points, 4 steps) to 2.9 min (12 atoms, 216 k-points, 10 steps) on 4 vCPUs, summing to 14 min.", "r²SCAN relaxation, 4 runs (spin-polarised): from 3 s (6 atoms, 972 k-points, 4 steps) to 5 s (12 atoms, 245 k-points, 10 steps) on one H100 GPU, summing to 17 s.", "r²SCAN relaxation (12 atoms, 245 k-points, spin-polarised, 4 steps): 22 s on 16 vCPUs (Intel Xeon).", "r²SCAN single point with band energies (6 atoms, 972 k-points, bands at 375 k-points, spin-polarised): 1.7 min on 4 vCPUs (Intel Xeon Platinum 8488C).", "r²SCAN single point with density of states (6 atoms, 288 k-points, 2,304-point k-mesh for the density of states, spin-polarised): 24 s on 4 vCPUs (AMD EPYC 9R45).", "r²SCAN+SOC single point with density of states (6 atoms, 288 k-points, 2,304-point k-mesh for the density of states): 16 s on one H100 GPU.", "Together these used 2.5 vCPU-hours and 33 s of an H100."]}}